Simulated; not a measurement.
{"formula": "Bi2NiUO8", "space_group": "Cmmm", "property": "magnetic ground state among collinear orders", "method": {"name": "r²SCAN+U (U = 2.4 eV on Ni and 1 eV on uranium)", "program": "dft", "known_error": "On oxides and halides with a U in our tests, it told rightly whether a magnet has a net moment or is an antiferromagnet in 158 of 184, missed measured ordered moments by 0.3 μB on average, and gave an order to 10 of 11 that really have none."}, "notes": ["The moments are spins alone, and a site's is that within a sphere whose radius is about 0.4 of its atom's shortest bond.", "A label such as O1 counts that element's sites, in the structure's order.", "The values with spin–orbit coupling rest on a further run, with no atom moved and the spins started along c. All the others leave it out."], "caution": "Some of these results are doubtful; see the notes after them.", "structure": {"cell": {"a": 6.991, "b": 7.092, "c": 6.787}, "sites": [["Bi", "4k", 0, 0, 0.2374], ["Ni", "2b", 0.5, 0, 0], ["U", "2c", 0.5, 0, 0.5], ["O", "4g", 0.2093, 0, 0], ["O", "4h", 0.1939, 0, 0.5], ["O", "8n", 0, 0.3168, 0.2637]], "relaxed_in": "r²SCAN+U (U = 2.4 eV on Ni and 1 eV on uranium)", "starting_structure": "a calculated one from the Alexandria database"}, "values": {"magnetic_order": "antiferromagnetic", "kind_of_order_is_decided_in_this_method": false, "net_moment_μB_per_formula_unit": 0.0, "site_moments_μB": {"Ni": [1.7, -1.7], "O1": [0.07, -0.07], "O3": [0.03, -0.03]}, "with_spin_orbit": {"sizes_of_spin_moments_μB": {"Ni": 1.7}}, "without_it_on_the_same_k_points": {"sizes_of_spin_moments_μB": {"Ni": 1.7}}, "list_of_orders": [{"order": "the ground state's order (spins opposed in all of the Ni–Ni pairs at 4.98 Å and none at 6.79 Å)", "energy_meV_per_magnetic_atom": -3.0}, {"order": "spins opposed in none of the Ni–Ni pairs at 4.98 Å and all at 6.79 Å", "energy_meV_per_magnetic_atom": -1.5}, {"order": "spins opposed in half of the Ni–Ni pairs at 4.98 Å and all at 6.79 Å", "energy_meV_per_magnetic_atom": -1.5}, {"order": "spins opposed in half of the Ni–Ni pairs at 4.98 Å and none at 6.79 Å", "energy_meV_per_magnetic_atom": -0.7}, {"order": "parallel spins", "energy_meV_per_magnetic_atom": 0}]}, "ground_state": {"method": "r²SCAN+U", "program": "dft", "energy_above_hull_meV_per_atom": 113}, "notes_on_the_results": {"notes": ["By their coarse meshes of k-points, the list's energies can be several meV off.", "The magnetic order is undecided, since the lowest states are too close to rank with confidence. One of them has a net moment of 2.1 μB per formula unit, and the values are for another. Spins are opposed in all of the Ni–Ni pairs at 4.98 Å and in none at 6.79 Å. The spins form alternating (010) layers, 3.5 Å apart.", "This is the lowest state found from seven collinear starts. The list's distances and energies, per Ni, are from rougher runs with fewer k-points, on the structure relaxed from parallel spins. With the full k-points, and relaxed only where that promised a gain, this state lies 3.2 meV per Ni below parallel spins. Relaxing this order promised next to no gain, so its structure is the one to which the parallel start relaxed. The list leaves out further states, from +1.2 up.", "The electrons with a U may settle in several states, and this is the lowest that a search found in this cell.", "The crystal comes out as a metal with its U, which suits insulators: a U favours moments, and an order of charges or orbitals that would open a gap can be missed."]}}